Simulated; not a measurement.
{"formula": "PbCo(SeO4)2", "space_group": "C2/m", "property": "band gap", "method": {"name": "HSE06, without phonons or spin–orbit coupling, but for the values that name the coupling", "program": "dft", "known_error": "In our tests on 44 magnetic insulators of 3d metals, HSE06 missed the measured gap, mostly an edge of absorption, by 0.7 eV on average, and was usually too wide."}, "notes": ["Whether the gap is direct is judged in the zone of the magnetic cell, which is twice as large as the crystal's primitive cell and folds its bands.", "Excitations within a partly filled d shell can absorb light far below this gap.", "That is with the moments along c, and is only an estimate, since a magnet's band edges may be other states in the two methods.", "The remaining notes are on the crystal's structure and ground state.", "r²SCAN+U can choose the wrong magnetic order, or give one to a crystal that really has none."], "structure": {"cell": {"a": 8.265, "b": 5.528, "c": 7.57, "beta": 94.33}, "sites": [["Pb", "2a", 0, 0, 0], ["Co", "2c", 0, 0, 0.5], ["Se", "4i", 0.3719, 0, 0.7163], ["O", "4i", 0.243, 0, 0.5424], ["O", "4i", 0.2975, 0, 0.9118], ["O", "8j", 0.0122, 0.2546, 0.2898]], "relaxed_in": "r²SCAN+U (U = 2.3 eV on Co)", "starting_structure": "a calculated one from the Alexandria database"}, "values": {"band_gap_eV": 4.32, "gap_type": "direct", "least_direct_gap_eV": 4.32, "band_gap_with_spin_orbit_eV": 4.11, "sizes_of_the_largest_moments_within_atomic_spheres_μB": {"Co": 2.62}}, "ground_state": {"method": "r²SCAN+U", "program": "dft", "energy_above_hull_meV_per_atom": 16, "band_gap_eV": 3.43, "band_gap_with_spin_orbit_eV": 3.22, "magnetic_order": "antiferromagnetic"}, "notes_on_the_results": {"notes": ["The gap with spin–orbit coupling is HSE06's, less the 0.21 eV that the coupling takes from the gap in r²SCAN+U on this structure."]}, "run_times": {"this_property": ["HSE06 single point with band energies (24 atoms, 16 k-points, bands at 8 k-points, spin-polarised): 2.0 min on 16 vCPUs (Intel Xeon)."]}}